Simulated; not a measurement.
{"formula": "BaAg2SnTeSe3", "space_group": "P1", "property": "spin–orbit splittings at the band edges", "method": {"name": "r²SCAN with spin–orbit coupling", "program": "dft", "known_error": "In our tests on 11 semiconductors with no atom heavier than tellurium, r²SCAN's split-off energies were typically 5% under the measured ones (in Carrier and Wei, arXiv:cond-mat/0403409), while its gaps are usually too narrow, and its spin splittings have had only one test against measurement (Sakano et al., arXiv:1205.3005)."}, "notes": ["The bands, and so the gap, were made self-consistent with spin–orbit coupling, with no atom moved.", "Coordinates of k are in the reciprocal axes of the conventional cell.", "The remaining notes are on the crystal's structure and ground state.", "r²SCAN+rVV10 puts Cu's and Ag's filled d levels too high, so such a compound's gap is typically 0.6 to 1.1 eV too narrow, and can close."], "caution": "Some of these results are doubtful; see the notes after them.", "values": {"r²SCAN_gap_without_the_coupling_eV": 0.41, "r²SCAN_gap_with_the_coupling_eV": 0.42, "valence_top_at": "near k = (0.49, 0.49, −0.49)", "conduction_bottom_at": "near k = (0.49, 0.49, −0.49)", "valence_spin_splitting_meV": 5, "valence_spin_splitting_coefficient_α_eV_Å": 0.19, "conduction_spin_splitting_meV": 5, "conduction_spin_splitting_coefficient_α_eV_Å": 0.22}, "structure": {"cell": {"a": 6.677, "b": 6.653, "c": 6.817, "alpha": 114.74, "beta": 111.59, "gamma": 101.14}, "sites": [["Ag", "1a", 0, 0, 0], ["Ag", "1a", 0.3322, 0.3687, -0.0003], ["Ba", "1a", 0.6723, 0.1804, 0.4763], ["Sn", "1a", 0.1966, 0.7089, 0.5165], ["Te", "1a", 0.8056, 0.3228, 0.0826], ["Se", "1a", 0.1681, 0.0848, 0.5194], ["Se", "1a", 0.2069, 0.7188, 0.8975], ["Se", "1a", 0.554, 0.6612, 0.4856]], "relaxed_in": "r²SCAN+rVV10", "starting_structure": "a calculated one from the Open Quantum Materials Database"}, "ground_state": {"method": "r²SCAN+rVV10", "program": "dft", "energy_above_hull_meV_per_atom": 27, "magnetic_order": "none"}, "notes_on_the_results": {"notes": ["r²SCAN's gap with the coupling, 0.42 eV, is well under HSE06's with spin–orbit coupling, 0.87, which can make the spin splittings many times too large.", "Without the coupling, neither edge is a threefold level that lies clear of the other bands, so no split-off energy is given.", "Spins at the valence edge: the band's two branches lie 5.3 meV apart. The edge lies 0.015 Å⁻¹ from the zone-boundary point k = (0.5, 0.5, −0.5), where time reversal makes them meet, and 1.2 meV higher than the band there. Near that point they part by 2αk, with a linear coefficient α of 0.19 eV Å along [2 1 −1], 0.08 roughly along [2 1 3], and next to nothing at right angles to both. The spins point towards the point or away from it, in a radial pattern, one way where k lies along [1 2 3] and the other way where it lies across that. Their component along any one axis makes up at most 83% of their squared length, with each direction of k weighted by its splitting squared. Rashba's pattern makes up 12% of the spins' squared length, with the same weights.", "Spins at the conduction edge: the band's two branches lie 4.9 meV apart. The edge lies 0.012 Å⁻¹ from the zone-boundary point k = (0.5, 0.5, −0.5), where time reversal makes them meet, and 1.0 meV lower than the band there. Near that point they part by 2αk, with a linear coefficient α of 0.22 eV Å roughly along [3 0 −1], 0.10 roughly along [2 0 3], and next to nothing at right angles to both. The spins mix Rashba's pattern with a radial one. Their component along any one axis makes up at most 81% of their squared length, with each direction of k weighted by its splitting squared. Rashba's pattern makes up 53% of the spins' squared length, with the same weights."]}, "run_times": {"this_property": ["r²SCAN single point (8 atoms, 48 k-points): 14 s on 4 vCPUs (AMD EPYC).", "r²SCAN single point (8 atoms, 180 k-points): 16 s on 16 vCPUs (AMD EPYC).", "r²SCAN single point with band energies (8 atoms, 100 k-points, bands at 260 k-points): 23 s on 16 vCPUs (AMD EPYC).", "r²SCAN single point with band energies (8 atoms, 100 k-points, bands at 7 k-points): 25 s on 4 vCPUs (AMD EPYC).", "r²SCAN+SOC single point with band energies (8 atoms, 4×4×4 k-mesh, with a search for the band edges over many further k-points): 56 s on 16 vCPUs (AMD EPYC).", "Together these used 28 vCPU-minutes."]}}